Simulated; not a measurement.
{"formula": "Sr2Mg3Au4Al", "space_group": "P-4m2", "property": "plasma frequency and Fermi velocity", "method": {"name": "r²SCAN", "program": "The DFT code and BoltzTraP2 26.3.1", "known_error": "In our tests on 28 metals, its plasma frequencies missed the measured ones by 13% in the median and were mostly too high, most of all in the magnets Fe and FeSn, at 1.7 and 2.6 times the measured."}, "notes": ["BoltzTraP2 interpolated the bands from 228 irreducible k-points. The sums over the Fermi surface are at 300 K, without spin–orbit coupling. The plasma frequency is Drude's, unscreened. All electrons are taken to have one mean free path λ, which isn't calculated. Correlations that make electrons heavier are left out."], "values": {"plasma_frequency_eV": 4.37, "rms_fermi_velocity_1e5_m_per_s": 6.34, "resistivity_times_mean_free_path_1e-16_ohm_m2": 17.3, "lowest_plasma_frequency_eV": 3.42, "highest_plasma_frequency_eV": 4.77, "resistivity_times_mean_free_path_along_best_axis_1e-16_ohm_m2": 14.6, "resistivity_times_mean_free_path_along_worst_axis_1e-16_ohm_m2": 28.0}, "structure": {"cell": {"a": 4.773, "c": 10.166}, "sites": [["Sr", "2g", 0, 0.5, 0.2581], ["Mg", "1a", 0, 0, 0], ["Mg", "2g", 0, 0.5, 0.6232], ["Au", "1c", 0.5, 0.5, 0.5], ["Au", "1d", 0, 0, 0.5], ["Au", "2g", 0, 0.5, 0.8841], ["Al", "1b", 0.5, 0.5, 0]], "relaxed_in": "r²SCAN", "starting_structure": "a calculated one from the Alexandria database"}, "ground_state": {"method": "r²SCAN", "program": "dft", "energy_above_hull_meV_per_atom": 47, "magnetic_order": "none"}, "notes_on_the_results": {"notes": ["The plasma frequency is 4.77 eV in the ab plane and 3.42 along c, with a root mean square of 4.37. On their own k-mesh, these sums have 0.42 states per eV and atom at the Fermi level.", "The resistivity times λ is 14.6 × 10⁻¹⁶ Ω m² in the ab plane and 28.0 along c, with a harmonic mean of 17.3."]}, "run_times": {"this_property": ["r²SCAN single point with band energies (10 atoms, 192 k-points, bands at 40 k-points): 42 s on 4 vCPUs (Intel Xeon).", "r²SCAN single point with band energies, 4 runs (10 atoms, 192 k-points): from 14 s (bands at 105 k-points) to 30 s (bands at 320 k-points) on 16 vCPUs, summing to 89 s.", "BoltzTraP2, band interpolation and Boltzmann transport, 3 runs (10 atoms): from 8 s (9 bands, 40 irreducible k-points) to 10 s (9 bands, 228 irreducible k-points) on 4 vCPUs (AMD EPYC), summing to 27 s.", "Together these used 28 vCPU-minutes."]}}